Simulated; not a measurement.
{"formula": "Cu5Te2S2", "space_group": "C2/m", "property": "plasma frequency and Fermi velocity", "method": {"name": "r²SCAN", "program": "The DFT code and BoltzTraP2 26.3.1", "known_error": "In our tests on 28 metals, its plasma frequencies missed the measured ones by 13% in the median and were mostly too high, most of all in the magnets Fe and FeSn, at 1.7 and 2.6 times the measured."}, "notes": ["BoltzTraP2 interpolated the bands from 896 irreducible k-points. The sums over the Fermi surface are at 300 K, without spin–orbit coupling. The plasma frequency is Drude's, unscreened. All electrons are taken to have one mean free path λ, which isn't calculated. Correlations that make electrons heavier are left out."], "structure": {"cell": {"a": 12.328, "b": 3.954, "c": 7.219, "beta": 93.15}, "sites": [["Cu", "2a", 0, 0, 0], ["Cu", "4i", 0.1856, 0, 0.4599], ["Cu", "4i", 0.3268, 0, 0.008], ["Te", "4i", 0.3989, 0, 0.3796], ["S", "4i", 0.1552, 0, 0.1456]], "relaxed_in": "r²SCAN", "starting_structure": "a calculated one from the Alexandria database"}, "values": {"plasma_frequency_eV": 2.32, "rms_fermi_velocity_1e5_m_per_s": 3.1, "resistivity_times_mean_free_path_1e-16_ohm_m2": 30.1, "lowest_plasma_frequency_eV": 1.36, "highest_plasma_frequency_eV": 3.25, "resistivity_times_mean_free_path_along_best_axis_1e-16_ohm_m2": 16.4, "resistivity_times_mean_free_path_along_worst_axis_1e-16_ohm_m2": 77.4}, "ground_state": {"method": "r²SCAN", "program": "dft", "energy_above_hull_meV_per_atom": 43, "magnetic_order": "none"}, "notes_on_the_results": {"notes": ["The plasma frequency is 3.25 eV along b, 1.92 at 17° from [10−1] and 1.36 at 12° from [101], with a root mean square of 2.32. On their own k-mesh, these sums have 0.42 states per eV and atom at the Fermi level.", "The resistivity times λ is 16.4 × 10⁻¹⁶ Ω m² along b, 38.9 at 13° from [10−1] and 77.4 at 16° from [101], with a harmonic mean of 30.1."]}, "run_times": {"this_property": ["r²SCAN single point with band energies, 5 runs (9 atoms, 288 k-points): from 12 s (bands at 124 k-points) to 24 s (bands at 896 k-points) on 16 vCPUs (AMD EPYC), summing to 79 s.", "BoltzTraP2, band interpolation and Boltzmann transport, 3 runs (9 atoms, 6 bands): from 3 s (124 irreducible k-points) to 4 s (896 irreducible k-points) on 4 vCPUs (Intel Xeon), summing to 10 s.", "Together these used 22 vCPU-minutes."]}}